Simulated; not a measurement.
{"film": "amorphous Ga–Zn oxide (Ga:Zn = 1:1)", "defect": "an oxygen vacancy", "method": "Plane-wave PAW DFT in VASP 6.6.1, with the potentials In_d, Ga_d_GW, Zn, O and H, at 450 eV, in a periodic amorphous cell of about 72 metal atoms, made self-consistent at the one k-point (¼, ¼, ¼). Each run begins with a rough one in PBEsol, which in a charged cell gives a BRMIX warning, as it starts from neutral atoms. Every run is a single point at a structure that r²SCAN relaxed in our DFT code, in a cell that a learned potential had quenched. A defect's structure is a minimum from a search about one site. It needn't be the lowest there, nor its charge the stable one. The cell has one defect for about 100 O, and a uniform background cancels any charge. Its O are matched to the perfect film's by the least movement, which also names any vacant site, and a distance from the defect is from the nearest of that site and its H. r²SCAN and LAK are meta-GGAs, and HSE06 is a screened hybrid. A quadrupole coupling, as NMR sees it, is C_Q = eQV_zz/h, where V_zz is the largest principal value in size of the electric field gradient at the nucleus, with the atoms at rest and no spin. η is that tensor's asymmetry, from 0 to 1, and near 1 the sign of C_Q means little. Q is 2.85783 for ²H, −25.58 for ¹⁷O, 772 for ¹¹⁵In, 107 for ⁷¹Ga and 122 for ⁶⁷Zn, in mb (Pyykkö, Mol. Phys. 116, 1328, 2018), the last good to 8%. The cores are frozen, so their polarisation is left out. The atoms described are any H, any hydroxyl's O, the nearest metal to any H on metal and, where electrons are trapped, the nearby metal or pair of metals whose spheres gain most s electrons in r²SCAN. Beside an H, those must also match the metals that hold the electrons in our DFT code. If that leaves no O or no metal, the most changed one is added, which is that within 4 Å whose 1s level the defect moves most, up or down. In, Ga and Zn count as bonded to O within 2.65, 2.35 and 2.5 Å, and to H within 2.45, 2.2 and 2.25, and H to O within 1.3.", "film's_making": "The film is modelled by 8 cubic, periodic and stoichiometric cells of 162 atoms, with no surface and no hydrogen of their own. A learned potential cooled each from a melt, at 10 K/ps from 1,900 to 700 K, at no pressure. r²SCAN relaxed the cells to zero pressure, though a cube keeps a shear stress of about 1 GPa, and aged them: it put a vacancy (neutral, and +2) or a proton at each O, or a hydride beside each metal atom, relaxed, undid that and relaxed again, and kept any form that was over 0.04 eV lower with no O–O or metal–metal bond. A wider search can still find lower ones. A sputtered or ALD film isn't made so, and its structure may differ.", "known_errors": "Against PySCF's r²SCAN with all electrons in 11 small molecules, the gradients at In, Ga and Zn were on average 10 to 12% too small with the usual potentials, and 2 to 4% with semicore ones, which free the next s and p shells. With either they were about 4% too small at O, and 3% too large at H. In four cells of amorphous InGaZnO₄, semicore potentials raised In's by 10%, Ga's by 9% and Zn's by 4%. No value here is corrected for that. In five defects' cells with the usual potentials, a cutoff of 600 eV or four k-points moved an element's in r²SCAN by under 1% on average. No larger cell was tried, and no second code has repeated a film.", "lab_check": "Against seven measured couplings of Zn, Ga and O in crystalline oxides and hydroxides, r²SCAN's median miss was 20%, which misses our bar of 15%, LAK's 20% and HSE06's 18%. r²SCAN's were 20 to 26% too small at three Ga, 43% at the one Zn, and up to 17% too large at three O. With semicore potentials, which we tried afterwards, its median miss was 18%. We found none at In or H, or in a film.", "series": "Quadrupole couplings: oxygen vacancies in amorphous Ga–Zn oxide (Ga:Zn = 1:1)", "cell": {"name": "cell 6, site 87", "atoms_with_no_defect": "Ga36 Zn36 O90", "side_Å": 12.66, "film's_density_g/cm³": 5.17}, "charge": "+2", "metals_about_the_vacant_site_in_the_perfect_film": "GaZn2", "atoms_within_4_Å_of_the_defect_or_described_below,_by_their_numbers_in_this_cell,_xyz_in_Å": "the vacant site: 0.00 0.00 0.00; Zn 57: 1.64 0.28 -0.94; O 94: 1.35 1.13 0.78; O 155: -0.93 1.97 -0.67; O 129: -1.77 -1.40 -0.69; Ga 3: -1.90 0.36 -1.41; Zn 51: -0.51 -2.20 0.89; Ga 28: 0.25 2.59 0.63; O 86: 1.37 -1.59 -1.68; O 98: -0.62 -1.13 2.42; Zn 44: 0.58 0.30 2.75; O 97: -0.88 0.50 -2.93; O 131: -0.69 2.04 2.24; Zn 36: -2.46 1.72 1.44; O 72: 1.72 1.84 -2.22; O 124: -3.28 0.82 -0.07; O 140: 1.56 -2.77 1.16; Zn 38: -0.24 2.27 -2.52; O 157: 3.53 -0.26 -0.40; Zn 40: 3.07 -1.42 1.24; Zn 59: 1.50 -3.35 -0.80; Zn 39: 3.00 1.63 1.64; O 127: -0.51 -3.75 -0.39; Zn 67: -3.63 -1.12 0.20; O 153: 2.67 -0.11 2.73; Ga 34: -1.77 -3.01 -1.65", "nuclei": [{"nucleus": "¹⁷O of atom 86", "is": "the most changed O within 4 Å", "neighbours_(and_how_many_O_each_metal_has)": "Zn at 1.98 Å (4 O), Zn at 1.98 Å (4 O), Zn at 2.01 Å (4 O), Zn at 2.03 Å (4 O)", "from_the_defect_Å": 2.69, "in_the_perfect_film": "Zn at 1.90 Å (4 O), Zn at 1.91 Å (4 O), Zn at 1.93 Å (4 O)", "moved_from_there_Å": 0.42, "in_the_perfect_film_in_r²SCAN": {"C_Q_MHz": 3.34, "η": 0.67}, "C_Q_MHz": {"r²SCAN": -2.2, "LAK": -2.17, "HSE06": -2.21}, "η": {"r²SCAN": 0.77, "LAK": 0.72, "HSE06": 0.78}}, {"nucleus": "⁶⁷Zn of atom 51", "is": "the most changed metal within 4 Å", "neighbours": "O at 1.86, 2.02, 2.16 and 2.18 Å; nearest metal Zn at 2.87 Å", "from_the_defect_Å": 2.42, "in_the_perfect_film": "O at 1.95, 2.01, 2.06, 2.18 and 2.33 Å; nearest metal Zn at 2.89 Å", "moved_from_there_Å": 0.45, "in_the_perfect_film_in_r²SCAN": {"C_Q_MHz": 16.3, "η": 0.31}, "C_Q_MHz": {"r²SCAN": 38.8, "LAK": 39.5, "HSE06": 39.1}, "η": {"r²SCAN": 0.91, "LAK": 0.89, "HSE06": 0.96}}], "other_atoms_within_4_Å": {"columns": "the atom (and its neighbours), its distance from the defect in Å, C_Q in MHz in the perfect film in r²SCAN, the same here in r²SCAN, LAK and HSE06, and η here in r²SCAN", "rows": ["Zn 57 (4 O) 1.91 20.1 15.5 15.9 15.9 0.90", "O 94 (GaZn3) 1.93 -2.40 2.33 2.27 2.39 0.43", "O 155 (Ga2Zn) 2.28 4.38 -5.20 -5.00 -5.36 0.72", "O 129 (Ga2Zn2) 2.36 2.95 -2.86 -2.72 -3.00 0.53", "Ga 3 (5 O, was 4 O) 2.39 -15.9 -24.0 -24.2 -25.2 0.50", "Ga 28 (5 O, was 4 O) 2.68 27.8 -13.5 -13.6 -14.3 0.66", "O 98 (GaZn2) 2.75 4.83 5.15 4.78 5.35 0.40", "Zn 44 (5 O, was 4 O) 2.83 -15.3 -12.1 -12.2 -12.6 0.94", "O 97 (GaZn2) 3.10 5.12 3.26 3.07 3.39 0.94", "O 131 (Ga2Zn2) 3.10 1.98 -2.26 -2.16 -2.30 0.84", "Zn 36 (4 O) 3.33 -14.0 17.7 18.1 17.9 0.85", "O 72 (GaZn3) 3.36 -1.47 -1.31 -1.24 -1.38 0.86", "O 124 (Ga2Zn2, was Ga2Zn) 3.38 3.66 -1.41 -1.42 -1.42 0.29", "O 140 (GaZn3) 3.39 -3.09 -3.62 -3.47 -3.74 0.67", "Zn 38 (4 O) 3.40 -22.4 -18.7 -18.9 -19.7 0.13", "O 157 (GaZn3, was Zn4) 3.56 -3.38 3.36 3.26 3.40 0.55", "Zn 40 (4 O) 3.61 -21.1 15.6 15.9 15.6 0.04", "Zn 59 (4 O) 3.76 26.9 -20.4 -20.7 -21.3 0.90", "Zn 39 (4 O, was 5 O) 3.79 13.2 38.0 38.8 38.3 0.64", "O 127 (Ga2Zn2) 3.80 2.30 -1.67 -1.54 -1.80 0.87", "Zn 67 (4 O) 3.80 35.1 23.0 23.6 23.3 0.75", "O 153 (GaZn3) 3.82 -2.85 -2.93 -2.75 -3.07 0.48", "Ga 34 (4 O) 3.86 15.6 20.9 21.0 21.9 0.37"]}, "run_times": ["r²SCAN ground state, with core levels and field gradients, in VASP, 2 runs (161 to 162 atoms): 529 to 685 s each on 16 vCPUs (AMD EPYC).", "LAK ground state, with core levels and field gradients, in VASP (161 atoms): 778 s on 16 vCPUs (AMD EPYC).", "HSE06 ground state, with core levels and field gradients, in VASP (161 atoms): 2,001 s on 16 vCPUs (Intel Xeon)."]}